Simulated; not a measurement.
{"property": "how strain changes a hop's barrier", "host": "zinc-blende BN", "formula": "BN", "defect": "In on a site of B paired with a vacancy of B", "symbol": "In_B–v_B", "method": "Plane-wave PAW DFT, in a supercell of 256 sites with one k-point away from Γ, Gaussian smearing of 0.01 eV and no symmetry, at 0 K and without vibrations, dispersion or spin–orbit coupling. The starts are the lowest form and the highest saddle of the lowest path for long-range travel that a search with elastic bands had found in r²SCAN, without strain and with an older build. That path keeps the vacancy within 3.7 Å of the guest. r²SCAN relaxed the atoms to 0.005 eV/Å without strain, and to 0.01 at each strain of the series. The saddle, to twice those forces, came from a minimum-mode search that tested its curvature and order once but not its ends, and was mostly followed by relaxations across that mode and our own Newton steps along it. HSE06 and PBEsol each moved the atoms again, without strain. Each method has its own lattice and elastic constants, and its cutoff's middle is 570 eV in r²SCAN, 510 eV in HSE06 and 510 eV in PBEsol. Each relaxed cell was searched for lower electronic states. A strained one starts from the unstrained structure and magnetic order, so another form may come lower under strain. Dipoles come from the stress less the perfect supercell's, averaged over the defect's own symmetry. Charged formation energies have Kumagai and Oba's correction, with r²SCAN's static permittivity and its slope in the strain. Their dipoles take the band edge's own slope, in place of the program's estimated offset. A barrier is a plain difference of energies.", "known_error": "This kind missed its check against measurements. The main methods missed five measured migration volumes, all small, by 93% of their mean size on average. Only one was in a host with a gap, germanium, where r²SCAN has the right sign but over twice the size. No saddle's anisotropy was checked. A migration volume can depend on the supercell's size, mostly in oxides and Ge. In r²SCAN a larger supercell changed 13 of 77 migration volumes by over 10% and 0.5 Å³, with a median of 19% among those. Ten of them were among the 32 in oxides, and two among the five in Ge.", "definitions": "Strain and stress are positive in tension. The conventional cell's a lies along x and its b in the plane of x and y, and tensors are listed as xx, yy, zz, yz, xz and xy. The elastic dipole is minus the formation energy's slope in the strain, with the atoms' chemical potentials fixed. The relaxation volume is that energy's slope in the pressure, where 1 Å³ is 6.24 meV/GPa. It's the crystal's change of volume at a fixed number of sites. An atom's listed neighbours are only its nearest, and may leave out bonds that are over about a tenth longer. So these volumes and the series leave out the new site that a vacancy's atom may take elsewhere, which its formation volume and enthalpy would include. A charged defect's values depend on where its electrons go, and have the Fermi level tied to the valence band's top unless they name the conduction band. Where a strain splits either edge, dipoles and slopes take its mean. The barrier is the saddle's energy over the lowest form's, which needn't lie beside it, and leaves out the defect's formation. The migration dipole is the saddle's less the mean over the lowest form's orientations, and a positive migration volume means that pressure raises the barrier. Under biaxial strain the crystal is a film on the named plane with a free face, and under uniaxial stress a bar along the named direction with free sides, both by linear elasticity. Slopes are for the printed orientation under each equivalent plane or direction. The series takes at each sign the one that lowers the energy most, as if the defect could turn, and does so for the form and the saddle separately, so it gives the easiest copy of this hop, which needn't be enough for long-range travel. The barrier's slopes hold only while a strain splits the lowest form's orientations by less than kT.", "notes": ["Another form lay within 0.15 eV of the lowest, and could fall below it under strain.", "This charge needn't be the stable one at a given Fermi level.", "At a biaxial strain of -2% in r²SCAN, the lowest form may have changed its form, as an atom moved 0.91 Å and its energy is 71 meV lower than the stresses account for."], "host_crystal": {"space_group": "F-43m", "a_b_c_Å": {"r²SCAN": [3.61, 3.61, 3.61], "HSE06": [3.596, 3.596, 3.596], "PBEsol": [3.606, 3.606, 3.606]}, "volume_per_atom_Å3": {"r²SCAN": 5.88, "HSE06": 5.81, "PBEsol": 5.86}, "bulk_modulus_GPa": {"r²SCAN": 390, "HSE06": 404, "PBEsol": 386}, "elastic_constants_in_r²SCAN_GPa": {"C11": 823, "C12": 174, "C44": 467}, "band_gap_eV": {"r²SCAN": 5.0, "HSE06": 5.8, "PBEsol": 4.29}, "gap_under_pressure_meV_per_GPa": {"r²SCAN": 3.3, "HSE06": 3.3, "PBEsol": 2.7}}, "lowest_form": {"charge": -3, "net_spin_μB": 0, "structure_in_r²SCAN": {"point_group_within_0.04_Å": "m", "in_words": "One In has 3 N at 1.83 to 1.92 Å, 1 N at 2.11 Å and 2 B at 2.47 Å, and lies 0.39 Å from a site of B, which in the perfect crystal has 4 neighbours at a mean 1.56 Å. A site of B, which in the perfect crystal has 4 neighbours at a mean 1.56 Å, is empty, with 4 N at 1.71 to 1.74 Å from its middle. The host's other largest moves are N by 0.52 Å, N by 0.36 Å and N by 0.36 Å.", "nearest_atoms_Å": ["In -0.77 -0.77 0.04", "N 0.04 0.04 -1.40", "N 1.73 -0.25 0.96", "N -0.25 1.73 0.96", "N 1.77 1.77 -1.05", "N 0.07 -2.16 1.07", "N -2.16 0.07 1.07", "N -2.04 -2.04 -1.06", "B 0.88 -1.09 1.84", "B -1.09 0.88 1.84"]}, "Bader_charges_and_volumes_in_r²SCAN": "In +1.71 e and 10.0 Å³; the perfect host's B +2.26 e and 1.5 Å³; the perfect host's N -2.26 e and 10.3 Å³", "elastic_dipole_eV": {"r²SCAN": [42.1, 42.1, 55.9, -7.1, -7.1, -10.7], "HSE06": [42.7, 42.7, 56.6, -7.1, -7.1, -10.7], "PBEsol": [40.2, 40.2, 52.6, -6.5, -6.5, -9.6]}, "relaxation_volume_Å3": {"r²SCAN": 19.2, "HSE06": 18.8, "PBEsol": 18.4}, "relaxation_volume_with_the_Fermi_level_at_the_conduction_band_Å3": {"r²SCAN": 17.5, "HSE06": 17.2, "PBEsol": 17.1}}, "saddle": {"charge": -3, "net_spin_μB": 0, "structure_in_r²SCAN": {"point_group_within_0.04_Å": "1", "in_words": "One In has 4 N at 1.88 to 1.99 Å, and lies 0.19 Å from a site of B, which in the perfect crystal has 4 neighbours at a mean 1.56 Å. One B lies between the sites, with 1 N at 1.39 Å. A site of B, which in the perfect crystal has 4 neighbours at a mean 1.56 Å, is empty, with 4 N at 1.56 to 1.72 Å from its middle. A site of B, which in the perfect crystal has 4 neighbours at a mean 1.56 Å, is empty, with 4 N at 1.64 to 1.71 Å from its middle. The host's other largest moves are N by 0.47 Å, N by 0.37 Å and N by 0.35 Å.", "nearest_atoms_Å": ["In -0.57 -1.96 0.11", "B 0.21 0.69 -0.27", "N 0.16 0.63 1.12", "N 0.29 -0.84 -1.14", "N 0.28 2.38 -0.89", "N -1.62 0.56 -0.90", "N -1.71 2.52 1.07", "N 2.02 0.77 -0.92", "N 2.05 -1.28 1.09", "N 0.39 -3.19 1.20", "N -1.82 -0.97 1.18", "N -1.78 -3.12 -0.98"]}, "Bader_charges_and_volumes_in_r²SCAN": "In +1.69 e and 10.0 Å³; B +2.12 e and 2.0 Å³", "elastic_dipole_eV": {"r²SCAN": [42.3, 38.7, 61.8, -7.7, -1.3, -3.3], "HSE06": [42.8, 38.8, 62.4, -7.8, -1.5, -3.3], "PBEsol": [39.9, 36.7, 58.6, -7.2, -1.5, -3.0]}, "relaxation_volume_Å3": {"r²SCAN": 19.5, "HSE06": 19.0, "PBEsol": 18.7}, "relaxation_volume_with_the_Fermi_level_at_the_conduction_band_Å3": {"r²SCAN": 17.9, "HSE06": 17.4, "PBEsol": 17.4}}, "hop": {"largest_moves_between_its_ends": "B by (1.8, -1.7, 0.0) Å", "barrier_eV": {"r²SCAN": 3.43, "HSE06": 3.44, "PBEsol": 3.17}, "migration_dipole_eV": {"r²SCAN": [-4.3, -7.9, 15.2, -7.7, -1.3, -3.3], "HSE06": [-4.5, -8.5, 15.1, -7.8, -1.5, -3.3], "PBEsol": [-4.4, -7.6, 14.3, -7.2, -1.5, -3.0]}, "migration_volume_Å3": {"r²SCAN": 0.4, "HSE06": 0.3, "PBEsol": 0.3}, "slopes_of_the_barrier": {"meV_per_%_of_biaxial_strain": {"(0 0 1)": {"r²SCAN": 186, "HSE06": 196, "PBEsol": 186}, "(0 1 0)": {"r²SCAN": -142, "HSE06": -144, "PBEsol": -134}, "(1 0 0)": {"r²SCAN": -91, "HSE06": -86, "PBEsol": -88}}, "meV_per_%_of_strain_under_uniaxial_stress": {"[1 1 0]": {"r²SCAN": 127, "HSE06": 132, "PBEsol": 124}, "[1 -1 0]": {"r²SCAN": 61, "HSE06": 67, "PBEsol": 64}, "[1 0 -1]": {"r²SCAN": -85, "HSE06": -88, "PBEsol": -82}, "[0 1 1]": {"r²SCAN": 31, "HSE06": 34, "PBEsol": 27}, "[0 1 -1]": {"r²SCAN": -123, "HSE06": -121, "PBEsol": -116}, "[1 0 1]": {"r²SCAN": -58, "HSE06": -57, "PBEsol": -53}}}, "classical_rates_with_an_assumed_prefactor_of_1e13_per_s": {"at_400_°C": {"log10_of_hops_per_s": {"r²SCAN": -12.6, "HSE06": -12.8, "PBEsol": -10.7}, "factor_at_1_GPa_of_pressure": {"r²SCAN": 0.96, "HSE06": 0.97, "PBEsol": 0.97}, "range_of_the_methods_in_decades": 2.1}}}, "agreement_of_the_methods": "Each of the defect's volumes and slopes has 3 methods. Of the 13 that aren't close to zero, they agree on every sign, and their range is a median 6% of the largest size.", "series_in_r²SCAN": {"hydrostatic_pressure": {"volume_change_%": [-1.5, 0.0, 1.5], "pressure_GPa": [6.04, 0.0, -5.69], "lowest_form": {"mean_distance_from_In_to_its_3_nearest_N_Å": [1.886, 1.894, 1.901], "mean_distance_from_an_empty_site_of_B_to_its_neighbours_Å": [1.708, 1.722, 1.737]}, "saddle": {"mean_distance_from_In_to_its_4_nearest_N_Å": [1.919, 1.927, 1.934], "mean_distance_from_an_empty_site_of_B_to_its_neighbours_less_any_that_has_left_its_site_Å": [1.649, 1.663, 1.675]}, "barrier_eV": [3.44, 3.425, 3.41]}, "biaxial_strain_on_(0 0 1)_unless_another_is_named": {"strain_%": [-2.0, -1.0, 0.0, 1.0, 2.0], "stress_GPa": [-19.91, -9.59, 0.0, 8.9, 17.17], "volume_change_per_unit_strain": 1.58, "lowest_form": {"plane": ["(0 0 1)", "(0 0 1)", null, "(0 1 0)", "(0 1 0)"], "mean_distance_from_In_to_its_3_nearest_N_Å": [1.968, 1.887, 1.894, 1.902, 1.91], "mean_distance_from_an_empty_site_of_B_to_its_neighbours_Å": [1.799, 1.716, 1.722, 1.741, 1.76]}, "saddle": {"plane": ["(0 0 1)", "(0 0 1)", null, "(0 1 0)", "(0 1 0)"], "mean_distance_from_In_to_its_4_nearest_N_Å": [1.912, 1.919, 1.927, 1.935, 1.943], "mean_distance_from_an_empty_site_of_B_to_its_neighbours_less_any_that_has_left_its_site_Å": [1.639, 1.651, 1.663, 1.676, 1.691]}, "barrier_eV": [3.447, 3.376, 3.425, 3.338, 3.233]}, "uniaxial_stress_along_[1 1 0]_unless_another_is_named": {"strain_%": [-1.0, 0.0, 1.0], "stress_GPa": [-9.6, 0.0, 8.99], "volume_change_per_unit_strain": 0.79, "lowest_form": {"direction": ["[1 1 0]", null, "[1 0 -1]"], "mean_distance_from_In_to_its_3_nearest_N_Å": [1.892, 1.894, 1.9], "mean_distance_from_an_empty_site_of_B_to_its_neighbours_Å": [1.726, 1.722, 1.733]}, "saddle": {"direction": ["[1 1 0]", null, "[0 1 -1]"], "mean_distance_from_In_to_its_4_nearest_N_Å": [1.924, 1.927, 1.933], "mean_distance_from_an_empty_site_of_B_to_its_neighbours_less_any_that_has_left_its_site_Å": [1.657, 1.663, 1.67]}, "barrier_eV": [3.479, 3.425, 3.403]}}, "run_times": ["r²SCAN relaxation and search for lower states of the perfect supercell, in the DFT code (256 atoms): 100 s on 8 vCPUs (AMD EPYC).", "r²SCAN relaxation and search for lower states, in the DFT code, 2 runs (255 atoms): 189 to 226 s each on 8 vCPUs (AMD EPYC, Intel Xeon).", "r²SCAN relaxations and searches for lower states under strain of the perfect supercell, in the DFT code, 6 runs (256 atoms): 153 to 380 s each on 8 vCPUs (AMD EPYC).", "r²SCAN relaxations and searches for lower states under strain, in the DFT code (255 atoms): 1,018 s on 8 vCPUs (AMD EPYC).", "r²SCAN saddle search and search for lower states, in the DFT code (255 atoms): 503 s on 8 vCPUs (AMD EPYC).", "r²SCAN saddle searches and searches for lower states under strain, in the DFT code (255 atoms): 1,023 s on 8 vCPUs (AMD EPYC).", "HSE06 relaxation and search for lower states of the perfect supercell, in the DFT code (256 atoms): 29 s on one H200.", "HSE06 relaxation and search for lower states, in the DFT code (255 atoms): 27 s on one H100.", "HSE06 saddle search and search for lower states, in the DFT code (255 atoms): 27 s on one H100.", "PBEsol relaxation and search for lower states of the perfect supercell, in the DFT code (256 atoms): 63 s on 8 vCPUs (AMD EPYC).", "PBEsol relaxation and search for lower states, in the DFT code (255 atoms): 97 s on 8 vCPUs (AMD EPYC).", "PBEsol saddle search and search for lower states, in the DFT code (255 atoms): 107 s on 8 vCPUs (AMD EPYC)."]}